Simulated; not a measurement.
{"formula": "ZrCo4P2", "space_group": "P4_2/mnm", "property": "relaxed structure and formation energy", "method": {"name": "r²SCAN", "program": "dft", "known_error": "On magnetic metals in our tests, it missed measured formation enthalpies by 0.08 eV per atom and volumes by 2% on average. Its competing phases and elements may have used any of our builds. Put on one zero, their energies agreed within 0.13 meV per atom in nine of ten, but about one magnetic run in fifty ended in another state."}, "notes": ["A learned potential took the relaxation's first steps, and DFT finished it. No distortion of lower symmetry was looked for, except any that an order of spins or orbitals brings, so the crystal may be unstable against one.", "The hull is built from a list of measured and predicted phases of these elements, in the same method. Most of those were relaxed by a learned potential and then loosely by DFT, which in a few left the potential's cell as it was.", "In our tests the cohesive energies of 22 transition metals missed by 0.4 eV per atom on average, and a compound carries its elements' errors in proportion.", "The states at the Fermi level are averaged over about 0.1 eV.", "The formation energy is relative to ω-Zr (lower in r²SCAN than its usual form), ferromagnetic fcc Co (lower in r²SCAN than its usual form) and black P (measured enthalpies usually start from red P or else from white P, which lies higher).", "Our list of phases has no other structure of this formula, so none was compared.", "r²SCAN puts the magnetic metals Cr, Fe and Co too low in energy beside many of their compounds, so one that has been made can seem unstable, most of all where that element is among its competing phases. In our tests, the formation energies of CoSb, Co₂P, Zr₂Co, HfCo₂, FeGe, FeSi and Cr₃Si lay about 0.1 to 0.2 eV per atom above measured ones, but those of Pt's alloys with Cr or Fe (CrPt₃, FePt, FePt₃ and Fe₃Pt) lay about as far below.", "r²SCAN can give a metal moments that are too large, or that the real one lacks, and can choose the wrong order."], "values": {"formation_energy_eV_per_atom": -0.69, "energy_above_hull_meV_per_atom": 73, "cohesive_energy_eV_per_atom": 5.17, "band_gap_eV": 0.0, "states_at_fermi_level_per_eV_per_atom": 0.53, "unenhanced_sommerfeld_coefficient_mJ_per_K2_per_mol_of_atoms": 1.26, "density_g_per_cm3": 7.7, "volume_Å3_per_atom": 11.98, "magnetic_order": "antiferromagnetic", "kind_of_order_is_decided_in_this_method": true, "net_moment_μB_per_formula_unit": 0.0, "dimensions_of_bonding": 3, "is_polar": false, "nearest_neighbours_Å": {"Co–P": 2.22, "Zr–P": 2.71}, "neighbours": {"Zr": "6 P (2 at 2.71 and 4 at 2.79 Å), 12 Co (8 at 2.97 and 4 at 3.10 Å) and 2 Zr at 3.54 Å [ZrP₆ octahedron, angles 79 to 101°]", "Co": "3 P (1 at 2.22 and 2 at 2.27 Å), 6 Co (1 at 2.49, 4 at 2.50 and 1 at 2.51 Å) and 3 Zr (2 at 2.97 and 1 at 3.10 Å)", "P": "6 Co (2 at 2.22 and 4 at 2.27 Å) and 3 Zr (1 at 2.71 and 2 at 2.79 Å)"}, "lowest_mixture_of_other_formulas": [{"formula": "Zr5Co19P12", "space_group": "P-62m", "share_of_atoms": 0.571, "formation_energy_eV_per_atom": -0.844, "structure_is_from": "the Materials Project"}, {"formula": "Zr2Co4P3", "space_group": "P-62m", "share_of_atoms": 0.286, "formation_energy_eV_per_atom": -0.986, "structure_is_from": "the Materials Project"}, {"formula": "Co", "share_of_atoms": 0.143}], "energy_above_that_mixture_meV_per_atom": 73}, "structure": {"cell": {"a": 6.881, "c": 3.542}, "sites": [["Zr", "2a", 0, 0, 0], ["Co", "8i", 0.1622, 0.58, 0], ["P", "4f", 0.2787, 0.2787, 0]], "relaxed_in": "r²SCAN", "before_relaxation": {"source": "a calculated one from the Alexandria database", "space_group": "P4_2/mnm", "cell": {"a": 6.905, "c": 3.537}, "sites": [["Zr", "2a", 0, 0, 0], ["Co", "8i", 0.1632, 0.5801, 0], ["P", "4f", 0.2768, 0.2768, 0]]}}, "notes_on_the_results": {"notes": ["Through its 6 P, Zr shares edges with 2 Zr and 12 Co, and corners with 8 Zr (Zr–P–Zr 141°) and 12 Co. Through its 3 P, Co shares edges with 3 Zr and 1 Co, and corners with 3 Zr and 13 Co (Co–P–Co 67 to 145°).", "The relaxed crystal is itself among the listed phases, one built by analogy with a form of ZrNi₄P₂."]}, "run_times": {"relaxation_and_ground_state": ["The learned potential PET-OMat, first guess at the structure, which DFT may not use (14 atoms): 7 s on 4 vCPUs (AMD EPYC).", "r²SCAN single point, 5 runs (14 atoms): from 12 s (252 k-points, light settings) to 51 s (320 k-points, spin-polarised, light settings) on 4 vCPUs (Intel Xeon), summing to 2.4 min.", "r²SCAN single point, 35 runs (spin-polarised): from 9 s (14 atoms, 504 k-points) to 2.4 min (28 atoms, 252 k-points) on 16 vCPUs, summing to 21 min.", "r²SCAN relaxation, 3 runs (spin-polarised): from 8 s (14 atoms, 216 k-points, 5 steps) to 58 s (28 atoms, 108 k-points, 11 steps) on 16 vCPUs (AMD EPYC), summing to 78 s.", "r²SCAN single point, 5 runs (14 atoms, 252 k-points, spin-polarised, light settings): 64 s to 4.5 min each on 16 vCPUs, summing to 13 min.", "r²SCAN relaxation (14 atoms, 216 k-points, spin-polarised, 9 steps): 7.3 min on 16 vCPUs (AMD EPYC).", "r²SCAN single point with band energies (14 atoms, 504 k-points, bands at 189 k-points, spin-polarised): 19 s on 16 vCPUs (AMD EPYC).", "Together these used 12 vCPU-hours."]}}